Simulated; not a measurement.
{"formula": "TiNbMoRh", "space_group": "P4mm", "property": "electric field gradients and quadrupole couplings", "method": {"name": "r²SCAN", "program": "dft", "known_error": "In our tests on 74 crystals, 83 quadrupole couplings of various elements lay typically 10% from the measured ones, and within 25% four times in five, though small ones can be far off."}, "notes": ["The gradients are for atoms at rest. Vzz is the tensor's principal value of largest size. A coupling is the size of eQVzz/h, for the isotope's tabulated quadrupole moment Q (Stone, IAEA, INDC(NDS)-0833, 2021)."], "caution": "Some of these results are doubtful; see the notes after them.", "structure": {"cell": {"a": 3.17, "c": 6.278}, "sites": [["Ti", "1a", 0, 0, 0], ["Nb", "1a", 0, 0, 0.4891], ["Mo", "1b", 0.5, 0.5, 0.2445], ["Rh", "1b", 0.5, 0.5, 0.7515]], "relaxed_in": "r²SCAN", "starting_structure": "a calculated one from the Alexandria database"}, "values": {"sites": {"Ti": {"Vzz_1e21_V_per_m2": -0.06, "asymmetry": 0.0, "isotope": "49Ti", "quadrupole_coupling_size_MHz": 0.37, "highest_NQR_line_MHz": 0.079}, "Nb": {"Vzz_1e21_V_per_m2": 0.92, "asymmetry": 0.0, "Vzz_axis": "along c", "isotope": "93Nb", "quadrupole_coupling_size_MHz": 7.09, "highest_NQR_line_MHz": 1.18}, "Mo": {"Vzz_1e21_V_per_m2": 7.83, "asymmetry": 0.0, "isotope": "95Mo", "quadrupole_coupling_size_MHz": 4.16, "highest_NQR_line_MHz": 1.25}, "Rh": {"Vzz_1e21_V_per_m2": -8.35, "asymmetry": 0.0}}}, "ground_state": {"method": "r²SCAN", "program": "dft", "energy_above_hull_meV_per_atom": 53, "magnetic_order": "none"}, "notes_on_the_results": {"notes": ["By Löwdin's projections, Nb's d orbitals hold 4.21 electrons, and dxy + dx²−y² − (dxz + dyz)/2 − dz² is +0.05, with z along the axis of Vzz. These counts move charge from anions to cations, so they compare only between sites with like neighbours, and to about 0.03 electron. A positive imbalance makes Vzz more positive, but uneven p orbitals, which aren't counted, often outweigh it.", "At Ti, Mo and Rh, a coarser mesh of k-points may change the gradient by up to a quarter, or by 0.04 × 10²¹ V/m² where it is small."]}, "run_times": {"this_property": ["r²SCAN single point with electric field gradients (4 atoms, 15,552 k-points): 29 s on 16 vCPUs (AMD EPYC).", "r²SCAN single point with electric field gradients (4 atoms, 5,832 k-points): 32 s on 4 vCPUs (AMD EPYC).", "r²SCAN single point (4 atoms, 3,388 k-points): 26 s on 4 vCPUs (AMD EPYC).", "Together these used 12 vCPU-minutes."]}}